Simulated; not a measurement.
{"formula": "K2Na3TlBr6", "space_group": "C2/m", "property": "spin–orbit splittings at the band edges", "method": {"name": "r²SCAN with spin–orbit coupling", "program": "dft", "known_error": "In our tests on 11 semiconductors with no atom heavier than tellurium, r²SCAN's split-off energies were typically 5% under the measured ones (in Carrier and Wei, arXiv:cond-mat/0403409), while its gaps are usually too narrow, and its spin splittings have had only one test against measurement (Sakano et al., arXiv:1205.3005)."}, "notes": ["The bands, and so the gap, were made self-consistent with spin–orbit coupling, with no atom moved.", "The crystal has an inversion, which with time reversal keeps every level twofold, so no band's spins are split.", "Coordinates of k are in the reciprocal axes of the conventional cell.", "The remaining notes are on the crystal's structure and ground state.", "Without spin–orbit coupling, the gap in r²SCAN+rVV10 of a halide of Tl or Pb is typically about 10% too narrow.", "With spin–orbit coupling a gap in r²SCAN+rVV10 is usually too narrow, so it needn't be nearer the real one than the gap without."], "structure": {"cell": {"a": 19.345, "b": 4.361, "c": 8.908, "beta": 104.99}, "sites": [["K", "4i", 0.3344, 0, 0.1706], ["Na", "2a", 0, 0, 0], ["Na", "4i", 0.3336, 0, 0.6698], ["Tl", "2c", 0, 0, 0.5], ["Br", "4i", 0.1613, 0, 0.0955], ["Br", "4i", 0.174, 0, 0.5665], ["Br", "4i", 0.4932, 0, 0.7701]], "relaxed_in": "r²SCAN+rVV10", "starting_structure": "a calculated one from the Alexandria database"}, "values": {"r²SCAN_gap_without_the_coupling_eV": 3.9, "r²SCAN_gap_with_the_coupling_eV": 3.63, "valence_top_at": "near k = (0.99, 0.08, −0.5)", "conduction_bottom_at": "zone-boundary point k = (0.5, 0.5, 0)", "valence_spin_splitting_meV": 0, "valence_spin_splitting_coefficient_α_eV_Å": 0, "conduction_spin_splitting_meV": 0, "conduction_spin_splitting_coefficient_α_eV_Å": 0}, "ground_state": {"method": "r²SCAN+rVV10", "program": "dft", "energy_above_hull_meV_per_atom": 19, "magnetic_order": "none"}, "notes_on_the_results": {"notes": ["Without the coupling, neither edge is a threefold level that lies clear of the other bands, so no split-off energy is given."]}, "run_times": {"this_property": ["r²SCAN single point, 2 runs (12 atoms): 6 s (24 k-points) and 18 s (120 k-points) on 4 vCPUs (Intel Xeon).", "r²SCAN single point with band energies (12 atoms, 24 k-points, bands at 66 k-points): 5 s on 16 vCPUs (AMD EPYC).", "r²SCAN single point with band energies, 2 runs (12 atoms, 24 k-points): 12 s (bands at 36 k-points) and 12 s (bands at 15 k-points) on 4 vCPUs (Intel Xeon).", "r²SCAN+SOC single point with band energies (12 atoms, 24 k-points, with a search for the band edges over many further k-points): 6 s on 16 vCPUs (AMD EPYC).", "Together these used 6.1 vCPU-minutes."]}}